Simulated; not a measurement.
{"formula": "C9H10F6O5", "space_group": "P2_1", "property": "spin–orbit splittings at the band edges", "method": {"name": "r²SCAN with spin–orbit coupling", "program": "dft", "known_error": "In our tests on 11 semiconductors with no atom heavier than tellurium, r²SCAN's split-off energies were typically 5% under the measured ones (in Carrier and Wei, arXiv:cond-mat/0403409), while its gaps are usually too narrow, and its spin splittings have had only one test against measurement (Sakano et al., arXiv:1205.3005)."}, "notes": ["The bands, and so the gap, were made self-consistent with spin–orbit coupling, with no atom moved.", "Coordinates of k are in the reciprocal axes of the conventional cell.", "The remaining notes are on the crystal's structure and ground state.", "In a crystal of molecules, the gap in r²SCAN+rVV10 was typically 35 to 45% narrower than by G₀W₀ in our tests."], "structure": {"cell": {"a": 9.43, "b": 6.397, "c": 9.962, "beta": 106.08}, "sites": [["C", "2a", 0.0129, 0, 0.1942], ["C", "2a", 0.0577, 0.2923, 0.7881], ["C", "2a", 0.0832, 0.6403, 0.9145], ["C", "2a", 0.1647, 0.8654, 0.5062], ["C", "2a", 0.1891, 0.031, 0.4047], ["C", "2a", 0.2616, 0.9459, 0.2941], ["C", "2a", 0.3702, 0.2806, 0.2176], ["C", "2a", 0.4034, 0.0659, 0.292], ["C", "2a", 0.4944, 0.9314, 0.2147], ["H", "2a", 0.0197, 0.6897, 0.2842], ["H", "2a", 0.0267, 0.7876, 0.9183], ["H", "2a", 0.0288, 0.7923, 0.6087], ["H", "2a", 0.0936, 0.2133, 0.8887], ["H", "2a", 0.1093, 0.5665, 1.0169], ["H", "2a", 0.1532, 0.3182, 0.7487], ["H", "2a", 0.1866, 0.6706, 0.8895], ["H", "2a", 0.2542, 0.1562, 0.4672], ["H", "2a", 0.2925, 0.7818, 0.3165], ["H", "2a", 0.4199, 0.6501, 0.5594], ["O", "2a", 0.0535, 0.1148, 0.3237], ["O", "2a", 0.0489, 0.9086, 0.5498], ["O", "2a", 0.1515, 0.9688, 0.1654], ["O", "2a", 0.2443, 0.7145, 0.5444], ["O", "2a", 0.4802, 0.0947, 0.4309], ["F", "2a", 0.2654, 0.3847, 0.2591], ["F", "2a", 0.3249, 0.2648, 0.0782], ["F", "2a", 0.4076, 0.8288, 0.1052], ["F", "2a", 0.4107, 0.5468, 0.8329], ["F", "2a", 0.4259, 0.29, 0.6971], ["F", "2a", 0.4911, 0.4002, 0.2505]], "relaxed_in": "r²SCAN+rVV10", "starting_structure": "a measured one from the Crystallography Open Database"}, "values": {"r²SCAN_gap_without_the_coupling_eV": 5.25, "r²SCAN_gap_with_the_coupling_eV": 5.25, "valence_top_at": "zone-boundary point k = (0, 0, 0.5)", "conduction_bottom_at": "near k = (0.48, 0.47, −0.2)", "valence_spin_splitting_meV": 0, "valence_spin_splitting_coefficient_α_eV_Å": "under 0.05", "conduction_spin_splitting_meV": 1}, "ground_state": {"method": "r²SCAN+rVV10", "program": "dft", "energy_above_hull_meV_per_atom": 244, "magnetic_order": "none"}, "notes_on_the_results": {"notes": ["Without the coupling, neither edge is a threefold level that lies clear of the other bands, so no split-off energy is given.", "Spins at the valence edge: the band's two branches lie within 1 meV of each other. Near the zone-boundary point k = (0, 0, 0.5) they have no splitting that is linear in k, or one with a coefficient under 0.05 eV Å. The fit gives about 0.005, which is too small to be resolved here.", "Spins at the conduction edge: the band's two branches lie within 1 meV of each other. The edge lies 0.138 Å⁻¹ from the zone-boundary point k = (0.5, 0.5, 0), where time reversal makes them meet, and 1.4 meV lower than the band there. That is more than the splitting, so the edge has been moved by something else, and no linear coefficient describes it.", "The remaining notes are on the crystal's structure and ground state.", "Its volume ends 6% smaller than in the measured structure from which it began. The calculation leaves out thermal and zero-point expansion."]}, "run_times": {"this_property": ["r²SCAN single point, 2 runs (60 atoms): 13 s (18 k-points) and 28 s (60 k-points) on 16 vCPUs (Intel Xeon).", "r²SCAN single point with band energies, 3 runs (60 atoms, 18 k-points): from 29 s (bands at 19 k-points) to 48 s (bands at 55 k-points) on 16 vCPUs (Intel Xeon), summing to 2.0 min.", "r²SCAN+SOC single point with band energies (60 atoms, 18 k-points, with a search for the band edges over many further k-points): 5.8 min on 16 vCPUs (Intel Xeon).", "Together these used 2.2 vCPU-hours."]}}